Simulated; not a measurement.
{"formula": "Ca2Ga3Al", "space_group": "Fmmm", "property": "electric field gradients and quadrupole couplings", "method": {"name": "r²SCAN", "program": "dft", "known_error": "In our tests on 74 crystals, 83 quadrupole couplings of various elements lay typically 10% from the measured ones, and within 25% four times in five, though small ones can be far off."}, "notes": ["The gradients are for atoms at rest. Vzz is the tensor's principal value of largest size. A coupling is the size of eQVzz/h, for the isotope's tabulated quadrupole moment Q (Stone, IAEA, INDC(NDS)-0833, 2021). A site's number counts its element's sites in the structure's order."], "caution": "Some of these results are doubtful; see the notes after them.", "values": {"sites": {"Ca1": {"Vzz_1e21_V_per_m2": 0.21, "asymmetry": 0.68, "isotope": "43Ca", "quadrupole_coupling_size_MHz": 0.206, "highest_NQR_line_MHz": 0.042}, "Ca2": {"Vzz_1e21_V_per_m2": -0.16, "asymmetry": 0.5, "isotope": "43Ca", "quadrupole_coupling_size_MHz": 0.154, "highest_NQR_line_MHz": 0.032}, "Ga1": {"Vzz_1e21_V_per_m2": 6.52, "asymmetry": 0.31, "isotope": "69Ga", "quadrupole_coupling_size_MHz": 27.0, "highest_NQR_line_MHz": 13.7}, "Ga2": {"Vzz_1e21_V_per_m2": 6.29, "asymmetry": 0.34, "isotope": "69Ga", "quadrupole_coupling_size_MHz": 26.0, "highest_NQR_line_MHz": 13.2}, "Al": {"Vzz_1e21_V_per_m2": 2.18, "asymmetry": 0.06, "Vzz_axis": "along a", "isotope": "27Al", "quadrupole_coupling_size_MHz": 7.73, "highest_NQR_line_MHz": 2.32}}}, "structure": {"cell": {"a": 8.718, "b": 8.595, "c": 14.867}, "sites": [["Ca", "8f", 0.25, 0.25, 0.25], ["Ca", "8g", 0.2462, 0, 0], ["Ga", "8i", 0, 0, 0.1658], ["Ga", "16m", 0, 0.2511, 0.4172], ["Al", "8i", 0, 0, 0.3338]], "relaxed_in": "r²SCAN", "starting_structure": "a calculated one from the Alexandria database"}, "ground_state": {"method": "r²SCAN", "program": "dft", "energy_above_hull_meV_per_atom": 36, "magnetic_order": "none"}, "notes_on_the_results": {"notes": ["At Al, a coarser mesh of k-points changes the gradient by 6%.", "By Löwdin's projections, Al's p orbital along the axis of Vzz holds 0.80 electrons, and the two across it 0.77 each on average. These counts move charge from anions to cations, so they compare only between sites with like neighbours, and to about 0.03 electron. In our tests an imbalance of under 0.2 electron followed the gradient poorly.", "At Ca1, Ca2, Ga1 and Ga2, a coarser mesh of k-points may change the gradient by up to a quarter, or by 0.04 × 10²¹ V/m² where it is small.", "The remaining notes are on the crystal's structure and ground state.", "Another structure of this formula, one from Alexandria in space group Cm, lies 18 meV per atom below the crystal."]}, "run_times": {"this_property": ["r²SCAN single point with electric field gradients, 2 runs (12 atoms): 10 s (360 k-points) and 20 s (720 k-points) on 16 vCPUs.", "r²SCAN single point (12 atoms, 360 k-points): 18 s on 16 vCPUs (Intel Xeon).", "Together these used 13 vCPU-minutes."]}}